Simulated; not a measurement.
{"formula": "CrWO4", "space_group": "Cmmm", "property": "infrared spectrum", "method": {"name": "PBEsol+U (U = 2.8 eV on Cr and 6.2 eV on W), from the harmonic vibrations at Γ and the Born charges", "program": "dft", "known_error": "In our tests of r²SCAN on 200 measured infrared and Raman lines of 41 crystals, half of the frequencies were within 1.6% and nine in ten within 7%, soft ones worst, but no intensity was compared with a measurement; none of those tests was in PBEsol+U."}, "notes": ["By symmetry, the optical modes are 2Ag + 2B1g + B2g + B3g, seen in Raman spectra alone; and 3B1u + 3B2u + 3B3u, seen in infrared spectra alone.", "The lines are at their harmonic, transverse frequencies. Stability away from Γ wasn't calculated. Only some are described one by one, mostly the strongest. Intensities are areas, averaged over directions and for a mole of the formula as it's written. A relative one has the largest as 100, and is null where symmetry forbids the line. Brackets give the direction of the field that is absorbed. Only the main shares of the kinetic energy are given. A line with no motion named may still stretch bonds.", "The values leave out spin–orbit coupling.", "The remaining notes are on the crystal's structure and ground state.", "The gap in r²SCAN+U may be too narrow, but a U on Mo or W can also open a gap in a crystal that is really a metal.", "The magnetic orders were compared without spin–orbit coupling, which is strong on W, and can change which is lowest.", "r²SCAN+U can choose the wrong magnetic order, or give one to a crystal that really has none."], "caution": "Some of these results are doubtful; see the notes after them.", "structure": {"cell": {"a": 6.367, "b": 6.479, "c": 3.108}, "sites": [["Cr", "2a", 0, 0, 0], ["W", "2c", 0.5, 0, 0.5], ["O", "4h", 0.1997, 0, 0.5], ["O", "4i", 0, 0.305, 0]], "relaxed_in": "r²SCAN+U (U = 1 eV on Cr and 3 eV on W)", "starting_structure": "a calculated one from the Materials Project"}, "values": {"infrared_active_lines": 9, "strongest_line_cm-1": 549, "its_intensity_km_per_mol": 2330, "total_intensity_km_per_mol": 7515, "highest_polar_longitudinal_frequency_cm-1": 790, "lines": [{"frequency_cm-1": 136, "symmetry": "B1u (∥ c)", "relative_intensity": 14, "raman_active": false, "kinetic_energy": "Cr 38%, W 34%, O 28%"}, {"frequency_cm-1": 277, "symmetry": "B3u (∥ a)", "relative_intensity": 49, "raman_active": false, "kinetic_energy": "O 78%, W 22%"}, {"frequency_cm-1": 349, "symmetry": "B3u (∥ a)", "relative_intensity": 3, "raman_active": false, "kinetic_energy": "Cr 80%"}, {"frequency_cm-1": 383, "symmetry": "B2u (∥ b)", "relative_intensity": 13, "raman_active": false, "kinetic_energy": "Cr 55%, O 43%"}, {"frequency_cm-1": 402, "symmetry": "B1u (∥ c)", "relative_intensity": 60, "raman_active": false, "kinetic_energy": "O 56%, Cr 44%", "motion": "stretches Cr–O"}, {"frequency_cm-1": 549, "symmetry": "B3u (∥ a)", "relative_intensity": 100, "raman_active": false, "kinetic_energy": "O 95%", "motion": "stretches W–O and Cr–O"}, {"frequency_cm-1": 557, "symmetry": "B1u (∥ c)", "relative_intensity": 32, "raman_active": false, "kinetic_energy": "O 95%", "motion": "stretches W–O"}, {"frequency_cm-1": 602, "symmetry": "B2u (∥ b)", "relative_intensity": 50, "raman_active": false, "kinetic_energy": "O 91%", "motion": "stretches Cr–O and W–O"}, {"frequency_cm-1": 800, "symmetry": "Ag", "relative_intensity": null, "raman_active": true, "kinetic_energy": "O 100%", "motion": "stretches W–O and Cr–O"}], "all_absorbing_lines_cm-1": [136, 277, 285, 349, 383, 402, 549, 557, 602], "their_relative_intensities": [14, 49, 0, 3, 13, 60, 100, 32, 50]}, "ground_state": {"method": "r²SCAN+U", "program": "dft", "energy_above_hull_meV_per_atom": 0, "magnetic_order": "ferromagnetic"}, "notes_on_the_results": {"notes": ["Perturbation theory here doesn't take r²SCAN+U with spin, so the crystal was relaxed again in PBEsol+U, with a U of 2.8 eV on Cr and 6.2 eV on W. These results are for that crystal, and the structure that is given is the one from which it began. The new cell is 0.3% smaller, and its gap on the k-mesh is 0.94 eV.", "The Born charges, as means over directions and each element's atoms, are 3.61 for Cr, 6.62 for W and −2.56 for O.", "The remaining notes are on the crystal's structure and ground state.", "Two compounds that might be among its lowest competing phases, W₈O₂₁ (from the Materials Project, space group Pbam, with 116 atoms in its primitive cell) and W₂₅O₇₃ (from the Materials Project, space group P2/c, with 196 atoms in its primitive cell), went uncalculated, so the energy above the hull may be too low.", "An estimate puts this formula's other structure higher. It rests on a stored DFT result in the DFT code's r²SCAN+U.", "A U works against bonds between atoms of Mo or W, and favours moments in their place: in our tests with r²SCAN, it removed the pairs of MoO₂'s measured structure, and took the real La₂Mo₂O₇ from 9 to 67 meV per atom above the hull. Here such atoms have moments and lie near enough to bond, so those moments, the structure and any gap may be false, and the crystal may seem more stable than it is."]}, "run_times": {"this_property": ["PBEsol+U single point, 6 runs (6 atoms, spin-polarised): from 2 s (72 k-points, light settings) to 16 s (576 k-points) on 4 vCPUs (AMD EPYC), summing to 46 s.", "PBEsol+U search for the lowest filling of the orbitals, 2 runs (6 atoms, 54 k-points, spin-polarised, light settings): 3 to 16 s each on 4 vCPUs (AMD EPYC).", "PBEsol+U relaxation (6 atoms, 300 k-points, spin-polarised, 5 steps): 31 s on 4 vCPUs (AMD EPYC).", "PBEsol+U single point with band energies, 2 runs (6 atoms, 576 k-points, spin-polarised): 10 s (bands at 8 k-points) and 17 s (bands at 283 k-points) on 4 vCPUs (AMD EPYC).", "PBEsol+U DFPT Γ-point phonons, permittivity and Born charges with their ground state (6 atoms, 350 k-points, 1,400-point k-mesh for the field's response in a reduced basis, spin-polarised): 3.2 min on 16 vCPUs (Intel Xeon).", "Together these used 59 vCPU-minutes."]}}